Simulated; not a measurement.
{"formula": "TiCoIn", "space_group": "Cmcm", "property": "plasma frequency and Fermi velocity", "method": {"name": "r²SCAN", "program": "The DFT code and BoltzTraP2 26.3.1", "known_error": "In our tests on 28 metals, its plasma frequencies missed the measured ones by 13% in the median and were mostly too high, most of all in the magnets Fe and FeSn, at 1.7 and 2.6 times the measured."}, "notes": ["BoltzTraP2 interpolated the bands from 837 irreducible k-points. The sums over the Fermi surface are at 300 K, without spin–orbit coupling. The plasma frequency is Drude's, unscreened. All electrons are taken to have one mean free path λ, which isn't calculated. Correlations that make electrons heavier are left out.", "These are the figures of the magnetic order that is given, and can change much with that order.", "The remaining notes are on the crystal's structure and ground state.", "r²SCAN puts the magnetic metals Cr, Fe and Co too low in energy beside many of their compounds, so one that has been made can seem unstable, most of all where that element is among its competing phases.", "r²SCAN can give a metal moments that are too large, or that the real one lacks, and can choose the wrong order."], "values": {"plasma_frequency_eV": 4.05, "rms_fermi_velocity_1e5_m_per_s": 5.36, "resistivity_times_mean_free_path_1e-16_ohm_m2": 17.1, "lowest_plasma_frequency_eV": 2.09, "highest_plasma_frequency_eV": 4.76, "resistivity_times_mean_free_path_along_best_axis_1e-16_ohm_m2": 12.4, "resistivity_times_mean_free_path_along_worst_axis_1e-16_ohm_m2": 47.4}, "structure": {"cell": {"a": 3.045, "b": 16.75, "c": 3.976}, "sites": [["Ti", "4c", 0, 0.0726, 0.25], ["Co", "4c", 0, 0.4538, 0.25], ["In", "4c", 0, 0.3027, 0.25]], "relaxed_in": "r²SCAN", "starting_structure": "a calculated one from the Alexandria database"}, "ground_state": {"method": "r²SCAN", "program": "dft", "energy_above_hull_meV_per_atom": 140, "magnetic_order": "antiferromagnetic"}, "notes_on_the_results": {"notes": ["The plasma frequency is 4.76 eV along a, 4.72 along c and 2.09 along b, with a root mean square of 4.05. On their own k-mesh, these sums have 0.37 states per eV and atom at the Fermi level.", "The resistivity times λ is 12.4 × 10⁻¹⁶ Ω m² along c, 13.5 along a and 47.4 along b, with a harmonic mean of 17.1."]}, "run_times": {"this_property": ["r²SCAN single point with band energies, 5 runs (6 atoms, 1,080 k-points, spin-polarised): from 27 s (bands at 135 k-points) to 56 s (bands at 837 k-points) on 16 vCPUs (Intel Xeon), summing to 3.4 min.", "BoltzTraP2, band interpolation and Boltzmann transport, 3 runs (6 atoms, 12 bands): from 7 s (135 irreducible k-points) to 16 s (837 irreducible k-points) on 4 vCPUs (AMD EPYC), summing to 33 s.", "Together these used 57 vCPU-minutes."]}}